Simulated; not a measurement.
{"title": "GeH₂ leaving (*Ge)GeH₃, on Ge(100)-(2×1), with one H on each dimer atom (after 2 H₂)", "sort": "elimination of a divalent product", "process": "chemical etching, by neutral molecules or atoms in a vacuum, with no ions, light or solvent", "equation": "(*Ge)GeH₃ → *GeH + GeH₂(g)", "notation": "A star marks an atom that is bound to the rest of the solid, a dot a dangling bond, and (g) one molecule or atom in the gas.", "surface": "Ge(100)-(2×1), with one H on each dimer atom. The surface had already been through (*Ge)₂(*GeH)GeH + H₂(g) → (*Ge)₂GeH₂ + *GeH₂. Then came (*Ge)₂GeH₂ + H₂(g) → (*Ge)GeH₃ + *GeH. Each earlier step gave the lowest such product that a search found, whatever its barrier.", "series": [{"series": "A surface atom hands back one end group and leaves with two (the atom's end groups: H₃; the atom's bonds to the solid: 1; the earlier steps: 2 × H₂; the group that moves: H)", "what_changes": "the surface and its site", "here": "Ge(100)-(2×1), with one H on each dimer atom; site 1; (*Ge)GeH₃"}], "method": {"slab": "The slab was cut from the bulk crystal, with 7 atomic layers and an H-capped back. The lowest 2 layers and their H are held. For this record DFT relaxed all but the 32 held atoms of the slab's 84 (Ge₅₆H₂₈), in a periodic cell of 11.31 by 11.31 Å at 90° (1.28 nm²) that is 25 Å high. The cell's sides and the held atoms' places were set beforehand, with our DFT code, another plane-wave PAW code.", "dft": "Plane-wave PAW DFT in VASP 6.6.1, with a cutoff of 500 eV, a 2×2 mesh of k-points shifted from Γ by 0.5 and 0.5 of a step, Gaussian smearing of 0.01 eV and a dipole correction. Each gas is one molecule in a box, at the same cutoff. The PAW datasets are VASP's Ge_GW, Ge_d and H_GW, whose projectors are applied in real space on slabs. Of an element's two, the one with the d shell as valence is for its atoms in the bonds that the search named, those that leave, those bound to N, O or F before the step, and a gas's. Structures were converged on r²SCAN+rVV10's own forces, to 0.03 eV/Å unless a doubt says otherwise, by our optimiser, in which a learned potential only chooses the next point. Each energy is then a single point from a fresh start, with its total moment held at a whole number. Where a closed shell on a slab had orbitals that polarise easily, or a narrow gap, a start with opposed moments was tried too, and a triplet if that won, if the gap was narrow or, in r²SCAN+rVV10, if one atom had filled and empty levels close together. A molecule with a small gap was tried at other total moments. Other methods began from r²SCAN+rVV10's moments, and on a slab kept an open shell's total. The lowest state is given, and that search can miss a lower one. The values in HSE06-D3(BJ), rev-vdW-DF2 and RPBE are such single points on r²SCAN+rVV10's structures, and not those methods' own minima or saddles. RPBE has no dispersion term, so can put a state that dispersion binds, as it does a large adsorbed molecule, far too high. Short launches in RPBE start each run, seed its spins, and print the charges of r²SCAN+rVV10's orbitals, which they then hold still. Their energies and forces, of which VASP can warn, aren't used. HSE06's exact exchange is on VASP's coarser grid (PRECFOCK = Fast), which by an estimate puts about 1% of such cases off by 0.02 to 0.05 eV, or over 10% of a small value.", "search": "Paths were searched with the potential PET-MAD (PET-MAD-S 1.6, learned from r²SCAN without spin), with D3(BJ) added. From 3 choices of reacting atoms it relaxed 319 poses with the bonds half made, tried to climb from 41 of them to saddles, and drove the bonds from 30 other starts, and found 40 paths, repeats included. 5 of the lowest paths were then tried in DFT. A path, or another reaction altogether, may exist. Beside those counts, a second search from 37 new starts, with another learned potential, offered DFT two further paths. The lowest product was also sought by a second search, from new starts.", "zero_point_terms": "They are harmonic, from the vibrations of 9 atoms at and around the reacting bonds, with all the others held. DFT's are from central differences of 0.03 Å, which soften the turning of an X–H, so that a free H₂'s or HF's reads up to about 200i cm⁻¹. "}, "known_errors": ["Against seven measured activation energies of eliminations from silanes, halodisilanes and germanes in the gas, r²SCAN+rVV10 with zero-point terms was off by 0.18 eV on average (8%), and missed our mark on the changes between like reactions (0.28 eV off, or about 100% of their mean size). On those molecules ωB97M-V (7%) and CCSD(T) (5%) met our marks. Taking SiF₂, SiCl₂, GeCl₂ or GeBr₂ out of a whole dimer on a perfect (100) terrace needed about twice the energy that their measured desorption temperatures imply (2.1 eV or 93% more, for an assumed prefactor of 10¹⁴ per second), which missed our mark, so a real face probably loses them by another route. These checks, and any counts of repeated searches, are from calculations in our DFT code, another code. The quickest 26 of 28 steps that were searched afresh in both codes had the same sort of outcome, though in one a search found only a part of the path. Their r²SCAN+rVV10 barriers and other energies differed by a mean 0.018 eV (under 2%), and by at most 0.05 eV but for two reaction energies (0.13 and 0.28 eV), whose searches probably found different products. The other 2 weren't compared.", "In a random 44 steps with a whole barrier, a harder search from another seed moved that by a mean 0.04 eV (3%), and lowered no highest saddle by over 0.05 eV, but in two it found only a barrier 0.3 or 0.5 eV (5 or 48%) higher. Of eight with a partial or stray path, it lowered one by 1.05 eV (75% of those barriers' mean). Of 11 with no barrier, it gave a saddle in one. ", "Energies are electronic ones, extrapolated to no smearing, with no zero-point, thermal or entropy terms and no spin–orbit coupling. They hold for this slab and coverage, and the slab's size wasn't varied for this case.", "A surface that earlier steps prepared may not be in its lowest form. ", "The earlier steps leave the group in a pit, where its neighbours' new atoms can press on it, and its leaving relieves that strain. "], "reacting_bonds": {"mechanism_searched": "The reacting Ge atom hands H to the Ge atom below it, and leaves.", "where_the_product's_search_began": "directly", "bonds_to_form": ["Ge41–H73"], "bonds_to_break": ["Ge49–H73", "Ge49–Ge41"]}, "outcome": "No path for this step was found, so the barrier is unknown. The search ended thus: “What was to leave only moved into another bond.” The product is the lowest that a separate search with the potential found, relaxed by DFT.", "values": [{"quantity": "barrier", "definition": "No path was found.", "eV": null}, {"quantity": "reaction energy", "definition": "The energy of the products apart less that of the surface before the step. It's negative where the step releases energy. The surface after is the lowest of 2 relaxed forms.", "eV": {"r²SCAN+rVV10": 2.21, "HSE06-D3(BJ)": 2.28, "rev-vdW-DF2": 2.0, "RPBE": 1.39}, "agreement": "The slab's 3 methods with dispersion agree on the sign, and span 0.28 eV, or 13% of r²SCAN+rVV10's value. RPBE, without dispersion, has the same sign as r²SCAN+rVV10.", "zero_point_term_to_add_eV": {"r²SCAN+rVV10": -0.15}}], "states": {"about": "All of these are r²SCAN+rVV10's, unless a key names another method. An atom's number is its place in the cell, and a bonded neighbour is any atom within about 1.3 times the sum of the covalent radii, which at a saddle can be a mere contact. Energies count from the surface before the step, with any arriving gas far away. Stiff vibrations are the harmonic ones above 1300 cm⁻¹, of the atoms around the reacting bonds alone. A slab's gap and edges are those of the whole thin slab at its k-points, surface states and underside included, so they aren't the material's own. Those points omit Γ, so they can overstate even the slab's gap, and serve only to compare states. Where a molecule has no bound empty level, its LUMO is a state of its box. The dipole is the whole cell's, and is positive where its positive end is on top. Bader's charges are left out where their basins were doubtful, and on a slab with covalent bonds between like atoms, where their signs can mislead. Hirshfeld's are on another scale, and are usually several times smaller. ", "in_order": [{"state": "the surface before the step", "is": "a minimum", "energy_eV": 0.0, "lengths_Å": {"Ge41–H73": 3.15, "Ge49–H73": 1.54, "Ge49–Ge41": 2.44}, "stiff_vibrations_per_cm": [2069, 2077, 2104, 2129], "bonded_neighbours_Å": {"Ge41": "Ge56 2.44, Ge49 2.44, Ge33 2.46, Ge36 2.49", "Ge49": "H81 1.53, H83 1.53, H73 1.54, Ge41 2.44", "H73": "Ge49 1.54"}, "hirshfeld_charges_e": {"Ge41": 0.01, "Ge49": 0.17, "H73": -0.07}, "gap_eV": {"r²SCAN+rVV10": 1.49, "HSE06-D3(BJ)": 1.86}, "band_edges_from_the_vacuum_eV": {"r²SCAN+rVV10": {"highest_filled": -4.96, "lowest_empty": -3.47}, "HSE06-D3(BJ)": {"highest_filled": -5.15, "lowest_empty": -3.3}}, "dipole_e_Å": -0.04}, {"state": "the surface after the step", "is": "a minimum", "lengths_Å": {"Ge41–H73": 1.54}, "stiff_vibrations_per_cm": [2059, 2084], "bonded_neighbours_Å": {"Ge41": "H73 1.54, Ge56 2.43, Ge36 2.44, Ge33 2.46", "H73": "Ge41 1.54"}, "hirshfeld_charges_e": {"Ge41": 0.05, "H73": -0.06}, "gap_eV": {"r²SCAN+rVV10": 1.51, "HSE06-D3(BJ)": 1.88}, "band_edges_from_the_vacuum_eV": {"r²SCAN+rVV10": {"highest_filled": -4.94, "lowest_empty": -3.44}, "HSE06-D3(BJ)": {"highest_filled": -5.16, "lowest_empty": -3.28}}, "dipole_e_Å": -0.02}, {"state": "the leaving gas", "is": "a molecule of GeH₂", "stiff_vibrations_per_cm": [1907, 1920], "bonded_neighbours_Å": {"Ge49": "H83 1.59, H81 1.59"}, "hirshfeld_charges_e": {"Ge49": 0.23}, "homo_lumo_gap_eV": {"r²SCAN+rVV10": 2.44, "HSE06-D3(BJ)": 3.15}}]}, "structures": {"about": "Positions in Å of the reacting groups and the atoms that hold them, with the vacuum along +z. The minima and saddles are r²SCAN+rVV10's. The slab is periodic in its plane, so two bonded atoms may be printed a cell apart.", "the surface before the step": "Ge33 2.77 5.62 12.69; Ge36 5.71 2.94 12.61; Ge41 4.18 4.19 14.12; Ge49 4.49 5.57 16.11; Ge56 3.29 2.22 15.26; H73 3.16 5.36 16.86; H81 5.63 5.13 17.03; H83 4.62 7.07 15.81", "the surface after the step": "Ge33 2.80 5.65 12.70; Ge36 5.70 2.87 12.52; Ge41 4.22 4.12 14.01; Ge56 3.33 2.26 15.28; H73 5.06 4.96 14.99"}, "run_times": ["search for the lowest product with the learned potential PET-MAD and D3(BJ), 3 runs (82 to 84 atoms): 136 to 260 s each on 16 vCPUs (AMD EPYC).", "r²SCAN+rVV10 relaxation in VASP, with the learned potential PET-MAD choosing the steps, 2 runs (80 to 82 atoms): 641 to 1,870 s each on 16 vCPUs (AMD EPYC).", "r²SCAN+rVV10 single point in VASP, after a rough start in RPBE, 8 runs (80 to 84 atoms): 233 to 364 s each on 32 vCPUs (AMD EPYC, Intel Xeon).", "r²SCAN+rVV10 relaxation of a molecule in VASP, with the learned potential PET-MAD choosing the steps, 2 runs (2 to 3 atoms): 74 to 75 s each on 8 vCPUs (AMD EPYC, Intel Xeon).", "r²SCAN+rVV10 single point of a molecule in VASP, after a rough start in RPBE, 2 runs (2 to 3 atoms): 89 to 144 s each on 8 vCPUs (AMD EPYC, Intel Xeon).", "r²SCAN+rVV10 relaxation in VASP, with the learned potential PET-MAD choosing the steps, 6 runs (81 to 84 atoms): 304 to 965 s each on 32 vCPUs (AMD EPYC, Intel Xeon).", "relaxations with the learned potential PET-MAD and D3(BJ) (84 atoms): 163 s on 8 vCPUs (AMD EPYC).", "search for the step's paths with the learned potential PET-MAD and D3(BJ), 2 runs (84 atoms): 2,244 to 2,400 s each on 16 vCPUs (AMD EPYC, Intel Xeon).", "starts for a second search with the learned potential PET-MAD and D3(BJ), 2 runs (84 atoms): 304 to 410 s each on 8 vCPUs (AMD EPYC).", "searches for saddles and their ends with a learned potential, and not DFT, 2 runs (84 atoms): 52 to 72 s each on one shared H100.", "single points on a second search's paths with the learned potential PET-MAD and D3(BJ), 2 runs (84 atoms): 62 to 76 s each on 4 vCPUs (AMD EPYC).", "r²SCAN+rVV10 search for saddles and their ends in VASP, with the learned potential PET-MAD choosing the steps, 2 runs (84 atoms): 65,326 to 69,521 s each on 32 vCPUs (AMD EPYC).", "first guesses at the step's saddles with the learned potential PET-MAD and D3(BJ) (84 atoms): 248 s on 16 vCPUs (AMD EPYC).", "relaxations with a learned potential, and not DFT (81 atoms): 12 s on one shared H100.", "checks of the proposed structures with the learned potential PET-MAD and D3(BJ) (84 atoms): 32 s on 8 vCPUs (Intel Xeon).", "rev-vdW-DF2 single point of a molecule in VASP, after a rough start in RPBE (3 atoms): 100 s on 8 vCPUs (Intel Xeon).", "RPBE single point of a molecule in VASP, after a rough start in RPBE (3 atoms): 52 s on 8 vCPUs (Intel Xeon).", "HSE06-D3(BJ) single point of a molecule in VASP, after a rough start in RPBE (3 atoms): 72 s on 8 vCPUs (Intel Xeon).", "rev-vdW-DF2 single point in VASP, after a rough start in RPBE, 2 runs (81 to 84 atoms): 288 to 294 s each on 16 vCPUs (AMD EPYC).", "RPBE single point in VASP, after a rough start in RPBE, 2 runs (81 to 84 atoms): 140 to 251 s each on 16 vCPUs (AMD EPYC).", "HSE06-D3(BJ) single point in VASP, after a rough start in RPBE, 2 runs (81 to 84 atoms): 588 to 769 s each on 32 vCPUs (AMD EPYC, Intel Xeon).", "r²SCAN+rVV10 force constants by finite differences in VASP, 2 runs (81 to 84 atoms): 2,557 to 4,554 s each on 32 vCPUs (AMD EPYC, Intel Xeon).", "r²SCAN+rVV10 force constants by finite differences in VASP (3 atoms): 490 s on 8 vCPUs (Intel Xeon)."]}